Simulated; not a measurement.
{"formula": "La3CuGe2", "space_group": "Pnma", "property": "electric field gradients and quadrupole couplings", "method": {"name": "r²SCAN", "program": "dft", "known_error": "In our tests on 74 crystals, none a known magnet or with a U, 83 quadrupole couplings lay typically 10% from the measured ones, but small ones can be far off, and in four salts with nearly degenerate d orbitals Fe's Mössbauer splittings were mostly 1.6 to 3 times too large."}, "notes": ["The gradients are for atoms at rest. Vzz is the tensor's principal value of largest size. A coupling is the size of eQVzz/h, for the isotope's tabulated quadrupole moment Q (Stone, IAEA, INDC(NDS)-0833, 2021). A site's number counts its element's sites in the structure's order.", "The gradients are those of the magnetic state, whose order, uneven filling of the orbitals or slight distortion can give a site a gradient or an asymmetry that the structure's symmetry forbids. Where it makes a site's atoms differ, the largest is given. An NQR line leaves out the hyperfine field of that order, which would split it.", "The remaining notes are on the crystal's structure and ground state.", "r²SCAN can give a metal moments that are too large, or that the real one lacks, and can choose the wrong order."], "structure": {"cell": {"a": 12.144, "b": 4.366, "c": 12.16}, "sites": [["La", "4c", 0.0567, 0.25, 0.1252], ["La", "4c", 0.206, 0.25, 0.8073], ["La", "4c", 0.3765, 0.25, 0.0624], ["Cu", "4c", 0.1295, 0.25, 0.3707], ["Ge", "4c", 0.3052, 0.25, 0.4945], ["Ge", "4c", 0.4711, 0.25, 0.8206]], "relaxed_in": "r²SCAN", "starting_structure": "a calculated one from the Alexandria database"}, "values": {"sites": {"La1": {"Vzz_1e21_V_per_m2": 6.34, "asymmetry": 0.54, "isotope": "139La", "quadrupole_coupling_size_MHz": 31.6, "highest_NQR_line_MHz": 6.56}, "La2": {"Vzz_1e21_V_per_m2": 5.76, "asymmetry": 0.59, "isotope": "139La", "quadrupole_coupling_size_MHz": 28.7, "highest_NQR_line_MHz": 5.92}, "La3": {"Vzz_1e21_V_per_m2": 9.97, "asymmetry": 0.3, "isotope": "139La", "quadrupole_coupling_size_MHz": 49.6, "highest_NQR_line_MHz": 10.5}, "Cu": {"Vzz_1e21_V_per_m2": 7.42, "asymmetry": 0.1, "Vzz_axis": "at 86° to its shortest bond (to Ge)", "isotope": "63Cu", "quadrupole_coupling_size_MHz": 39.5, "highest_NQR_line_MHz": 19.8}, "Ge1": {"Vzz_1e21_V_per_m2": -6.29, "asymmetry": 0.54, "isotope": "73Ge", "quadrupole_coupling_size_MHz": 29.8, "highest_NQR_line_MHz": 4.85}, "Ge2": {"Vzz_1e21_V_per_m2": 4.56, "asymmetry": 0.4, "isotope": "73Ge", "quadrupole_coupling_size_MHz": 21.6, "highest_NQR_line_MHz": 3.56}}}, "ground_state": {"method": "r²SCAN", "program": "dft", "energy_above_hull_meV_per_atom": 28, "magnetic_order": "ferromagnetic"}, "notes_on_the_results": {"notes": ["Among the atoms of Cu, Vzz lies along 2 different directions.", "By Löwdin's projections, Cu's d orbitals hold 9.69 electrons, and dxy + dx²−y² − (dxz + dyz)/2 − dz² is −0.02, with z along the axis of Vzz. These counts move charge from anions to cations, so they compare only between sites with like neighbours, and to about 0.03 electron. A positive imbalance makes Vzz more positive, but uneven p orbitals, which aren't counted, often outweigh it.", "At La1, La2, La3, Ge1 and Ge2, a coarser mesh of k-points may change the gradient by up to a quarter, or by 0.04 × 10²¹ V/m² where it is small."]}, "run_times": {"this_property": ["r²SCAN single point with electric field gradients, 2 runs (24 atoms, spin-polarised): 1.9 min (288 k-points) and 2.6 min (144 k-points) on 16 vCPUs.", "r²SCAN single point (24 atoms, 144 k-points, spin-polarised): 3.9 min on 16 vCPUs (Intel Xeon).", "Together these used 2.2 vCPU-hours."]}}